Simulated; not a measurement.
{"fragment": "SiH3SiHSiH3", "formula": "Si3H7", "covered_by": "iPr-amd*, 2 in the cell, or 1.3 a nm²", "abbreviations": {"iPr-amd": "N,N'-diisopropylacetamidinate, C8H17N2"}, "face": "CoSi₂(111)", "about": "Part of a network of reactions for the thermal atomic layer deposition of CoSi2 on itself. The slab was cut from the crystal at rev-vdW-DF2's lattice (a = 5.349 Å), and is 10.7 Å thick, with its lowest 50% of atoms held and Si outermost. In rev-vdW-DF2 it had the lowest surface energy of 18 endings of 9 low-index faces that aren't polar, each in its smallest cell, at chemical potentials midway between those of the film's equilibria with its two neighbouring solids. In rev-vdW-DF2's tests of this slab with Cl, CO and an adatom, a finer k-mesh than the energies' moved an energy of adsorption by up to 0.02 eV (1.6%), a wider cell (where the site was the same) by 0.01 eV (1.2%), and more held layers by 0.09 eV (7.5%), where the percentages are of those energies' mean size.", "method": "Plane-wave PAW DFT in our DFT code. rev-vdW-DF2 made the structures and vibrations, from starts that learned potentials proposed, and r²SCAN+rVV10, optB88-vdW and RPBE are single points on those structures. optB88-vdW is close kin to rev-vdW-DF2, so their agreement shows little. RPBE has no dispersion, so it binds large fragments too weakly, to the slab and to each other. A star marks what is adsorbed. Energies are electronic, with no zero-point energy unless they say so. PET-MAD ran with D3 dispersion. The slab is Co48Si96, with its lowest 72 atoms held, in a cell of 1.49 nm² by 30 Å, with a dipole correction. Its k-mesh is 2×2 shifted for structures and 3×3 shifted for energies, which are extrapolated from a Gaussian smearing of 0.2 eV. Each energy had a search for lower electronic states. rev-vdW-DF2's also tested for a magnet, and the other methods have spin only where it found one. In a bond or a structure the slab's atoms are marked (s) and the layer's (l), and z is from the slab's highest atom under the layer alone. Atoms count as bonded within 1.22 times the sum of their covalent radii plus 0.1 Å, and hollows of different stacking aren't told apart. Wavenumbers are with the slab held still, so by the reduced mass the stretch of a bond to one of its atoms is too low, by up to about half where that atom is much the lighter. The layer is held still too, so the stretch of a heavy atom's bond to one of its light atoms can be several times too low. The layer's copies are spectators, and whatever the equation names is added to them. Every structure has that same count, which stay whole on the slab but are arranged anew, and its energy is taken against the layer alone, as its own search arranged it, which needn't be the lowest way. What is added can squeeze the spectators into the rest of a small cell, which can cost more than on a wide face at this coverage. Only a metal atom that is added, bare or in a complex, may bond to spectators, and not if one of its ligands is their like. Any other bond to one counts as another species, and so as another step. Whether such a layer would form, or last at a process's temperature, isn't tested here.", "the_layer_alone_in_rev-vdW-DF2": {"copies_by_their_bonds": {"N to 1 Co; N to 1 Si": 2}}, "known_errors": ["Against 9 binding energies of H, O and small molecules on Ru, Rh and Ir, derived from measurements, the mean absolute error was 0.33 eV (29% of the mean size) in rev-vdW-DF2, 0.49 (43%) in r²SCAN+rVV10, 0.33 (29%) in optB88-vdW and 0.29 (25%) in RPBE. In rev-vdW-DF2, all of them were too strong. RPBE's error is mostly that of NH₃ and two alkanes, which it binds too weakly or not at all. In rev-vdW-DF2, 7 differences between them of over 0.2 eV (0.61 on average) were 25% off, and 100% had the right sign. So rev-vdW-DF2 missed our pass mark (0.2 eV and 25%, with differences under 50% off and 85% right in sign). Trends between faces are barely tested. No measured case had a halogen, a precursor or a large ligand, or was on Mo or a compound.", "That check is of clean faces. Among spectators only two values were checked, water's binding among O on Ru and CO's barrier to burning among O on Rh (with 0.44 of a layer, against the measured 0.5), and the mean absolute error was 0.18 eV (20% of the mean size) in rev-vdW-DF2, 0.33 (37%) in r²SCAN+rVV10, 0.18 (21%) in optB88-vdW and 0.27 (30%) in RPBE. These are too few for a pass.", "A lower arrangement may exist. A fragment that is no step's reactant has seldom had such a start.", "Of 161 random states and tops on covered faces, a search twice as long from another seed found one lower by over 0.1 eV for 29 (18%), by 1.12 eV at most, and only a higher one for 25. It found one for 1 of the 2 that had none.", "In 14 random cases with no spin in the narrower cells, VASP's r²SCAN+rVV10 gave the saddles' heights over their two ends within 0.008 eV of this program's on average (1.0% of their mean size), and 0.04 eV at worst."], "search": "The learned potential PET-MAD relaxed 68 starts, and then 32 changes to the lowest. Some were set aside, as it broke up (13 starts). Another learned potential relaxed the lowest again. DFT relaxed 4 of the proposed structures.", "reaction": "3 SiH4(g) → SiH3SiHSiH3* + 2.5 H2(g)", "its_energy_eV": {"covered": {"rev-vdW-DF2": -0.76, "r²SCAN+rVV10": -0.92, "optB88-vdW": -0.75, "RPBE": 1.13, "range": "2.05 eV, 230% of their mean size (0.17 eV without RPBE)", "signs": "differ, but only by RPBE's"}, "clean": {"rev-vdW-DF2": -1.52, "r²SCAN+rVV10": -1.9, "optB88-vdW": -1.25, "RPBE": -0.5}}, "rise_from_the_clean_face_eV": {"rev-vdW-DF2": 0.75, "r²SCAN+rVV10": 0.98, "optB88-vdW": 0.51, "RPBE": 1.63, "range": "1.12 eV, 116% of their mean size (0.47 eV without RPBE)", "signs": "agree"}, "in_rev-vdW-DF2": {"bonded": "Si to 1 Co and 2 Si", "bonded_on_the_clean_face": "Si to 1 Co and 1 Si (×2); H to 1 Co and 1 Si", "bonds_to_the_slab_Å": {"Si5–Co(s)": [2.33], "Si5–Si(s)": [2.78, 2.89]}, "own_bonds_Å": {"Si1–H2": 1.5, "Si1–H3": 1.51, "Si1–H4": 1.5, "Si1–Si5": 2.38, "Si5–H6": 1.51, "Si5–Si7": 2.38, "Si7–H8": 1.5, "Si7–H9": 1.5, "Si7–H10": 1.5}, "bader_charge_e": -0.15, "bader_charges_e": {"Si1": 1.81, "Si5": 0.82, "Si7": 1.8}, "work_function_eV": {"the_layer_alone": 3.42, "with_it": 3.65}, "wavenumbers_cm-1": "59 68 74 116 118 135 162 199 219 385 395 434 469 478 520 661 688 820 839 894 904 907 913 2040 2079 2085 2103 2111 2121 2127", "to_the_nearest_spectators_Å": ["H6–H(l) 2.27", "H9–H(l) 2.42"], "structure_Å": "Si1 0.00 0.00 3.07; H2 -0.33 1.37 2.55; H3 0.70 0.20 4.38; H4 -1.28 -0.70 3.40; Si5 1.35 -1.41 1.71; H6 0.75 -2.71 2.19; Si7 3.28 -1.26 3.09; H8 2.97 -1.98 4.37; H9 3.56 0.16 3.47; H10 4.55 -1.85 2.57; Co(s) 1.47 -1.31 -0.62; Si(s) 2.58 -3.26 -0.15; Si(s) -0.77 -1.35 -0.09; H(l) 1.63 -4.08 3.78; H(l) 2.86 2.41 4.03"}, "notes": ["Some of the clean face's values are from a cell of another width."], "doubts": ["Some of these results are doubtful; see the notes after them."], "notes_on_the_results": {"doubts": ["In rev-vdW-DF2 1 of 4 starts of SiH3SiHSiH3* didn't stay as they were. The lowest of those became SiH3SiHSiH2* + H*, 0.21 eV above the given state, which may be short-lived.", "SiH3SiHSiH3* on the clean face is 0.40 eV higher in rev-vdW-DF2 in the lowest pose found with no bond past the usual limit.", "In rev-vdW-DF2 1 of 6 starts of SiH3SiHSiH3* on the clean face didn't stay as they were. The lowest of those became SiH3SiHSiH2* + H*, 0.01 eV below the given state, which may be short-lived."]}, "run_times": ["a search for a fragment's layers with the learned potential PET-MAD (279 atoms): 5,493 s on 16 vCPUs (AMD EPYC).", "anneals by molecular dynamics, and relaxations with a learned potential, and not DFT (198 atoms): 154 s on one shared H100.", "relaxations with a learned potential, and not DFT, 2 runs (198 to 208 atoms): 2 s each on one shared H100.", "rev-vdW-DF2 relaxation of a slab in our DFT code, 8 runs (198 to 208 atoms): 214 to 643 s each on 16 vCPUs (AMD EPYC, Intel Xeon).", "rev-vdW-DF2 single point on a slab in our DFT code, with a search for lower electronic states, 3 runs (198 atoms): 85 to 1,160 s each on 16 vCPUs (AMD EPYC).", "a search for a fragment's poses with the learned potential PET-MAD (154 atoms): 674 s on 16 vCPUs (AMD EPYC).", "a search for a fragment's poses among spectators with the learned potential PET-MAD (208 atoms): 1,731 s on 16 vCPUs (Intel Xeon).", "r²SCAN+rVV10 single point on a slab in our DFT code, with a search for lower electronic states (198 atoms): 479 s on 16 vCPUs (Intel Xeon).", "optB88-vdW single point on a slab in our DFT code, with a search for lower electronic states (198 atoms): 148 s on 16 vCPUs (AMD EPYC).", "RPBE single point on a slab in our DFT code, with a search for lower electronic states (198 atoms): 284 s on 16 vCPUs (Intel Xeon).", "rev-vdW-DF2 single point on a slab in our DFT code, with a search for lower electronic states (208 atoms): 606 s on 32 vCPUs (Intel Xeon).", "rev-vdW-DF2 force constants of an adsorbate by finite differences in our DFT code, 2 runs (208 atoms): 2,140 to 3,077 s each on 16 vCPUs (Intel Xeon).", "r²SCAN+rVV10 single point on a slab in our DFT code, with a search for lower electronic states (208 atoms): 193 s on 32 vCPUs (AMD EPYC).", "optB88-vdW single point on a slab in our DFT code, with a search for lower electronic states (208 atoms): 64 s on 32 vCPUs (AMD EPYC).", "RPBE single point on a slab in our DFT code, with a search for lower electronic states (208 atoms): 91 s on 32 vCPUs (Intel Xeon)."]}